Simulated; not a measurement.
{"formula": "NiAl2", "space_group": "I4/mcm", "property": "relaxed structure and formation energy", "method": {"name": "r²SCAN", "program": "dft", "known_error": "On alloys and other crystals with few anions or none in our tests, it missed measured formation enthalpies by 0.05 eV per atom and volumes by 1.5% on average. Its competing phases and elements may have used any of our builds. Put on one zero, their energies agreed within 0.13 meV per atom in nine of ten, but about one magnetic run in fifty ended in another state."}, "notes": ["The hull is built from a list of measured and predicted phases of these elements, in the same method. Most of those were relaxed by a learned potential and then loosely by DFT, which in a few left the potential's cell as it was.", "In our tests the cohesive energies of 22 transition metals missed by 0.4 eV per atom on average, and a compound carries its elements' errors in proportion.", "The states at the Fermi level are averaged over about 0.1 eV.", "The formation energy is relative to ferromagnetic fcc Ni and fcc Al."], "values": {"formation_energy_eV_per_atom": -0.469, "energy_above_hull_meV_per_atom": 70, "cohesive_energy_eV_per_atom": 4.41, "band_gap_eV": 0.0, "states_at_fermi_level_per_eV_per_atom": 0.35, "unenhanced_sommerfeld_coefficient_mJ_per_K2_per_mol_of_atoms": 0.82, "density_g_per_cm3": 4.59, "volume_Å3_per_atom": 13.59, "magnetic_order": "none", "dimensions_of_bonding": 3, "is_polar": false, "nearest_neighbours_Å": {"Ni–Ni": 2.42, "Ni–Al": 2.47}, "neighbours": {"Ni": "2 Ni at 2.42 Å and 8 Al at 2.47 Å", "Al": "4 Ni at 2.47 Å and 11 Al at 2.75 to 3.13 Å"}, "lowest_mixture_of_other_formulas": [{"formula": "Ni2Al3", "space_group": "P-3m1", "share_of_atoms": 0.556, "formation_energy_eV_per_atom": -0.64, "structure_is_from": "the Materials Project"}, {"formula": "NiAl3", "space_group": "Pnma", "share_of_atoms": 0.444, "formation_energy_eV_per_atom": -0.412, "structure_is_from": "the Materials Project"}], "energy_above_that_mixture_meV_per_atom": 70}, "structure": {"cell": {"a": 5.802, "c": 4.843}, "sites": [["Ni", "4a", 0, 0, 0.25], ["Al", "8h", 0.1711, 0.6711, 0]], "relaxed_in": "r²SCAN", "before_relaxation": {"source": "a calculated one from the Alexandria database", "space_group": "C2/c", "cell": {"a": 7.604, "b": 5.823, "c": 4.913, "beta": 129.36}, "sites": [["Ni", "4e", 0, 0.001, 0.25], ["Al", "8f", 0.1712, 0.3301, 0.6732]]}}, "notes_on_the_results": {"notes": ["DFT reaches this structure both by itself and after a learned potential has taken the relaxation's first steps. No distortion of lower symmetry was looked for, except any that an order of spins or orbitals brings, so the crystal may be unstable against one.", "The crystal's relaxation began in space group C2/c with 6 atoms in the primitive cell, and ended within 0.03 Å of the higher symmetry of space group I4/mcm.", "Another structure of this formula, one from Alexandria in space group I4/mmm, lies 10 meV per atom below the crystal. That structure has a formation energy of −0.479 eV per atom and 14.9 Å³ per atom, and is listed with 6 atoms in its primitive cell. On its own mesh of k-points, that structure's gap is zero in r²SCAN.", "No lower state came from starting with parallel spins. The first, coarse run had moments, which died in the relaxation."]}, "run_times": {"relaxation_and_ground_state": ["The learned potential PET-OMat, first guess at the structure, which DFT may not use (6 atoms): 8 s on 4 vCPUs (AMD EPYC).", "r²SCAN single point, 6 runs (6 atoms): from 6 s (360 k-points, light settings) to 15 s (96 k-points, spin-polarised) on 4 vCPUs (Intel Xeon), summing to 63 s.", "r²SCAN relaxation, 3 runs (6 atoms): from 8 s to 9 s (both of those: 500 k-points, spin-polarised, 7 steps) on 16 vCPUs, summing to 25 s.", "r²SCAN relaxation (6 atoms, 192 k-points, 5 steps): 16 s on 4 vCPUs (Intel Xeon).", "r²SCAN single point with band energies (6 atoms, 8×8×8 k-mesh, bands at 248 k-points): 10 s on 4 vCPUs (Intel Xeon).", "Together these used 13 vCPU-minutes."]}}